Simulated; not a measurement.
{"formula": "BaThN2", "space_group": "P6_3/mmc", "property": "Bader charges", "method": {"name": "r²SCAN, with Bader's analysis of the density", "program": "our DFT code", "known_error": "In our tests on over 100 crystals, our DFT code's and VASP's mean charges of an element differed by 0.01 e in the median, and by about 0.3 e at most, in perchlorates, where our DFT code's match a calculation with all the electrons."}, "notes": ["A Bader charge is not an oxidation state: in a salt it's usually smaller, and in an alloy it also counts how the atoms share the space.", "Our own script averages the atoms' charges, and gives any maximum of the density on a bond between two like atoms of a non-metal or metalloid to those atoms.", "The values leave out spin–orbit coupling."], "structure": {"cell": {"a": 3.754, "c": 12.872}, "sites": [["Ba", "2c", "1/3", "2/3", 0.25], ["Th", "2a", 0, 0, 0], ["N", "4f", "1/3", "2/3", 0.5981]], "relaxed_in": "r²SCAN", "starting_structure": "a calculated one from the Materials Project"}, "values": {"mean_charges_e": {"Ba": 1.31, "Th": 2.35, "N": -1.83}, "mean_basin_volumes_Å3": {"Ba": 25.0, "Th": 19.5, "N": 17.1}}, "ground_state": {"method": "r²SCAN", "program": "our DFT code", "energy_above_hull_meV_per_atom": 0, "magnetic_order": "none"}, "notes_on_the_results": {"notes": ["The remaining notes are on the crystal's structure and ground state.", "At its size, the gap in r²SCAN is typically 20 to 40% too narrow, by our tests, and can be under half the real one."]}, "run_times": {"this_property": ["Our DFT code, r²SCAN single point with Bader charges (8 atoms, 300 k-points): 12 s on 4 vCPUs (Intel Xeon)."]}}